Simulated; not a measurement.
{"formula": "Ta3Al2C", "space_group": "P4_132", "property": "surface energy and work function", "of": {"face": "(1 0 0)", "termination": "half a plane of TaC, with Al at 0.38 Å beneath it as cut"}, "method": {"name": "r²SCAN on a slab", "program": "dft", "known_error": "In our r²SCAN tests, work functions were 0.2 eV too low on average and up to 0.7 (37 faces of 16 crystals), and five elements' mean surface energies within 21% of measurement; compounds' are untested."}, "notes": ["The surface stress is rough: in our test on one face of a metal, it went from 0.8 to 1.9 N/m with the mesh and the thickness.", "The cut leaves half of one plane on each side, and a face that ends in a whole plane can have very different values.", "The cut breaks 30.1 Ta–Al (2.90 to 3.01 Å), 16.1 Ta–Ta (2.94 to 2.98 Å), 8.0 Ta–C (2.21 Å) and 6.0 Al–Al (2.61 Å) bonds per nm², for the two new faces together.", "The slab is bare and stoichiometric. A learned potential (PET-OMat) chose its cut and starting positions, from which r²SCAN relaxed it. A reconstruction may have been missed, and no other thickness was tried.", "The values leave out spin–orbit coupling."], "caution": "Some of these results are doubtful; see the notes after them.", "structure": {"cell": {"a": 7.059}, "sites": [["Ta", "12d", 0.125, 0.205, 0.455], ["Al", "8c", 0.0705, 0.0705, 0.0705], ["C", "4a", 0.375, 0.375, 0.375]], "relaxed_in": "r²SCAN", "starting_structure": "a calculated one from the Materials Project", "slab": {"atoms": 96, "thickness_A": 14.1, "surface_cell": {"a": 9.98, "b": 9.98, "gamma": 90.0}}}, "values": {"surface_energy_J_per_m2": 2.85, "work_function_eV": 4.03, "tensile_surface_stress_averaged_over_directions_N_per_m": 2.2, "outer_atoms_move_out_from_slab_middle_A": {"Ta": -0.28, "C": -0.71}}, "ground_state": {"method": "r²SCAN", "program": "dft", "energy_above_hull_meV_per_atom": 0, "magnetic_order": "none"}, "notes_on_the_results": {"notes": ["Relaxing forms new Al–C bonds of 2.19 Å.", "It moves C atoms by up to 1.1 Å, so the values are of a face that has rearranged, and may no longer end as it was cut.", "Another cut of this face gives 2.88 J/m², as the mean of its two sides."]}, "run_times": {"this_property": ["The learned potential PET-OMat, first guess at the structure, which DFT may not use (24 atoms): 8 s on 4 vCPUs (Intel Xeon).", "The learned potential PET-OMat, screening and relaxations of candidate slabs, 4 runs: from 35 s (at most 112 atoms, 1 face) to 2.1 min (at most 200 atoms, 3 faces) on 16 vCPUs, summing to 6.2 min.", "r²SCAN relaxation in a fixed cell, 5 runs (cell with vacuum): from 4.8 min (72 atoms, 16 k-points, 6 steps) to 34 min (96 atoms, 16 k-points, 7 steps) on 16 vCPUs (AMD EPYC), summing to 82 min.", "r²SCAN single point, 9 runs: from 40 s (24 atoms, 640 k-points) to 9.7 min (96 atoms, 36 k-points, cell with vacuum) on 16 vCPUs, summing to 35 min.", "Together these used 33 vCPU-hours.", "These runs were for 5 cuts of its faces together."]}}